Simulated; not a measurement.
{"material": "NbAu₂ on AlN(10-10)", "family": "contacts to nitride semiconductors", "design": {"semiconductor": "AlN", "face": "(10-10)", "contact": "NbAu2"}, "name": "NbAu₂ on AlN(10-10)", "semiconductor": "AlN", "semiconductor_face": "(10-10)", "contact": "NbAu2", "contact_structure": "relaxed from COD 1510446", "contact_space_group": "P6/mmm", "spin": "none, so any magnetic order is left out", "terminating_element": null, "segregated_element": null, "method": "Periodic cells of alternating semiconductor and contact, each with two interfaces and its own orientation of the contact, which takes the strain. The learned potential PET-MAD chose each cell's endings and arrangement. Our DFT code then relaxed all but the semiconductor's middle in r²SCAN (PAW, 480 eV). A barrier joins r²SCAN's Fermi level to the bulk's HSE06 band edges through the electrostatic potential in that middle, with spin–orbit coupling in the valence edge. It and the interface energy are means of the cell's two interfaces. The interface energy is against the bulk semiconductor and the strained contact, whose strain energy is the learned potential's, at the chemical potentials given, which are in the middle of any range that is left free, and against the pure element for any added atoms. That with no reservoir has each cell at the potentials that favour it least, of those that the two crystals allow. A relaxation has settled once its forces are under 0.12 eV/Å and the next step promises under 0.03 eV, or once they are under 0.35 eV/Å and two steps have gained under 0.03 eV.", "check_against_measurements": {"summary": "This method failed its comparison with measurements on such contacts. Against published electron barriers of 13 contacts on GaN and AlN, it was 1.16 eV off (root mean square), though studies of n-type and p-type layers differ by more than that among themselves. Within one study, the difference between two contacts was 1.00 eV off, which is worse than the 0.42 eV of predicting none. AlGaN₂, BN, most compounds and interface energies are unchecked. That comparison came before the search was made to favour stoichiometric faces, and a rerun of most of its cases was still worse than predicting none. The calculated gaps of GaN and AlN are 3.15 and 5.61 eV, against a measured 3.43 (Liu et al., MRS Proceedings) and 6.02 (Physical Review B 82, 075208, 2010). So these values are this method's, and aren't known to be a real contact's.", "properties": {}}, "notes": ["with one cell, the barrier is that of the arrangement found, and another search could give a different one", "every interface is clean and at 0 K; the search lets the outer 3 to 4 Å of each crystal mix, which for a reactive metal can take up most or all of the contact, as that may be only 11 Å thick", "the search is short and can miss the lowest arrangement, and the barriers have no image lowering or band bending", "the k-mesh is shifted to leave out the zone's centre, so states at a band's very edge aren't sampled; a negative barrier means that the Fermi level lies in the band, and its size is rough", "VASP supplied the band edges' small steps from the k-mesh to the true extrema, and the spin–orbit shift", "in choosing the cells, any more or less N than a stoichiometric face has was priced at whichever end of the semiconductor's range of chemical potentials favours it least"], "caution": "Some of these results are doubtful; see the notes after them.", "electron_barrier_eV": 2.93, "hole_barrier_eV": 2.68, "hse06_band_gap_eV": 5.61, "interface_energy_J_per_m2": 1.57, "interface_energy_with_no_reservoir_J_per_m2": 1.58, "values_are": "means over the cells", "cells_without_a_result": 0, "barrier_standard_error_eV": 0.27, "barrier_standard_error_is": "from the 0.27 eV by which such a contact's cells usually scatter", "chemical_potentials_against_the_elements_eV": {"Al": -1.63, "N": -1.63, "Nb": -0.25, "Au": -0.13}, "cells": [{"contact_face": "(10-11)", "contact_strains_percent": [6.7, -4.5], "area_angstrom2": 46.3, "formula": "Al54Au24N54Nb12", "electron_barrier_eV": 2.93, "hole_barrier_eV": 2.68, "interface_energy_J_per_m2": 1.57, "rough_electron_barriers_at_the_semiconductors_upper_and_lower_faces_from_the_field_in_its_middle_eV": [2.98, 2.88], "k_mesh": [6, 4, 1], "largest_force_eV_per_angstrom": 0.082, "relaxation_settled": true, "thickest_mixed_layer_angstrom": 0.0, "contact_atoms": 36, "contact_atoms_over_3.6_angstrom_from_the_semiconductors": 24, "structure_from_the_learned_potential": {"lattice_angstrom": [[0.0, 4.974, 0.0], [-9.318, 0.0, 0.0], [-1.584, 3.686, 38.419]], "species": ["Nb", "Nb", "Au", "Au", "Au", "Au", "Au", "Au", "Au", "Au", "Nb", "Nb", "N", "Al", "N", "Al", "Al", "N", "N", "Al", "N", "Al", "Al", "N", "N", "N", "Al", "N", "Al", "Al", "N", "N", "N", "Al", "Al", "Al", "Al", "N", "Al", "N", "Al", "N", "Al", "N", "Al", "N", "Al", "N", "Al", "N", "Al", "N", "Al", "N", "Al", "N", "Al", "N", "Al", "N", "Al", "N", "Al", "N", "Al", "N", "Al", "N", "Al", "N", "Al", "N", "Al", "N", "Al", "N", "Al", "N", "Al", "N", "Al", "N", "Al", "N", "Al", "N", "Al", "N", "Al", "N", "Al", "N", "Al", "N", "Al", "N", "Al", "Al", "Al", "N", "N", "N", "Al", "Al", "N", "Al", "N", "N", "N", "N", "Al", "Al", "N", "Al", "N", "Al", "Al", "N", "Al", "N", "Nb", "Nb", "Au", "Au", "Au", "Au", "Au", "Au", "Au", "Au", "Nb", "Nb", "Au", "Au", "Nb", "Nb", "Au", "Au", "Au", "Au", "Nb", "Nb", "Au", "Au"], "cartesian_positions_angstrom": [[-9.211, 4.585, -15.783], [-4.503, 2.138, -15.818], [-3.064, 4.653, -15.771], [-7.727, 2.146, -15.742], [-6.201, 4.582, -15.77], [-1.512, 2.199, -15.663], [-4.769, 0.442, -13.455], [-1.494, 0.396, -13.429], [-3.319, 2.87, -13.417], [-7.77, 0.438, -13.423], [-6.321, 2.913, -13.282], [-9.187, 2.848, -13.295], [-6.215, 3.083, -11.248], [-6.219, 0.043, -11.217], [-9.314, 3.101, -11.254], [-3.105, 4.973, -11.205], [-0.009, 5.013, -11.222], [-3.097, 3.138, -11.119], [-4.667, 0.615, -10.318], [-4.633, 2.507, -10.325], [-1.548, 0.626, -10.313], [-1.567, 2.514, -10.326], [-7.77, 2.491, -10.328], [-7.772, 0.598, -10.299], [-7.766, 3.08, -8.548], [-4.67, 3.084, -8.532], [-4.662, 4.978, -8.501], [-1.543, 3.087, -8.53], [-1.552, 4.981, -8.5], [-7.768, 4.976, -8.49], [-3.108, 0.601, -7.629], [-6.215, 0.598, -7.623], [-9.318, 0.599, -7.62], [-3.106, 2.501, -7.625], [-0.001, 2.496, -7.619], [-6.212, 2.495, -7.621], [-6.211, 0.012, -5.818], [-6.214, 3.088, -5.838], [-3.106, 0.015, -5.821], [-3.106, 3.09, -5.839], [-0.0, 0.012, -5.816], [0.002, 3.088, -5.837], [-7.765, 2.501, -4.931], [-7.765, 0.602, -4.931], [-4.659, 2.501, -4.931], [-4.659, 0.602, -4.931], [-1.553, 2.501, -4.931], [-1.553, 0.602, -4.931], [-4.659, 0.014, -3.138], [-4.659, 3.089, -3.138], [-1.553, 0.014, -3.138], [-1.553, 3.089, -3.138], [-7.765, 0.014, -3.138], [-7.765, 3.089, -3.138], [-6.212, 2.501, -2.242], [-6.212, 0.602, -2.242], [-3.106, 2.501, -2.242], [-3.106, 0.602, -2.242], [0.0, 2.501, -2.242], [0.0, 0.602, -2.242], [-3.106, 0.014, -0.448], [-3.106, 3.089, -0.448], [0.0, 0.014, -0.448], [0.0, 3.089, -0.448], [-6.212, 0.014, -0.448], [-6.212, 3.089, -0.448], [-4.659, 2.501, 0.448], [-4.659, 0.602, 0.448], [-1.553, 2.501, 0.448], [-1.553, 0.602, 0.448], [-7.765, 2.501, 0.448], [-7.765, 0.602, 0.448], [-1.553, 0.014, 2.242], [-1.553, 3.089, 2.242], [-7.765, 0.014, 2.242], [-7.765, 3.089, 2.242], [-4.659, 0.014, 2.242], [-4.659, 3.089, 2.242], [-3.106, 2.501, 3.138], [-3.106, 0.602, 3.138], [0.0, 2.501, 3.138], [0.0, 0.602, 3.138], [-6.212, 2.501, 3.138], [-6.212, 0.602, 3.138], [0.0, 0.014, 4.931], [0.0, 3.089, 4.931], [-6.212, 0.014, 4.931], [-6.212, 3.089, 4.931], [-3.106, 0.014, 4.931], [-3.106, 3.089, 4.931], [-1.554, 2.503, 5.824], [-1.554, 0.604, 5.839], [-7.765, 2.5, 5.816], [-7.763, 0.603, 5.835], [-4.657, 2.5, 5.818], [-4.66, 0.602, 5.837], [-7.765, 4.985, 7.618], [-4.653, 4.985, 7.621], [-1.555, 4.992, 7.629], [-7.764, 3.088, 7.618], [-4.656, 3.087, 7.621], [-1.555, 3.091, 7.63], [-6.21, 2.49, 8.481], [-9.316, 2.497, 8.499], [-9.308, 0.602, 8.529], [-3.106, 2.496, 8.508], [-3.115, 0.601, 8.544], [-6.209, 0.596, 8.538], [-6.212, 3.086, 10.284], [-9.31, 3.111, 10.308], [-6.201, 4.978, 10.318], [-0.019, 5.001, 10.324], [-3.114, 3.11, 10.325], [-3.087, 5.003, 10.348], [-1.546, 0.657, 11.145], [-1.546, 2.495, 11.214], [-7.76, 2.531, 11.203], [-7.752, 0.606, 11.231], [-4.673, 2.524, 11.212], [-4.667, 0.606, 11.261], [-7.648, 0.413, 13.264], [-4.818, 0.426, 13.322], [-3.09, 2.875, 13.409], [-9.221, 2.875, 13.433], [-6.183, 2.944, 13.428], [-1.474, 0.232, 13.44], [-4.575, 3.634, 15.735], [-9.181, 1.081, 15.679], [-3.088, 1.1, 15.678], [-7.676, 3.614, 15.792], [-6.195, 1.146, 15.788], [-1.585, 3.64, 15.789], [-6.127, 4.337, 18.076], [-1.463, 1.814, 17.984], [-7.725, 1.816, 18.053], [-3.029, 4.318, 18.008], [-4.603, 1.826, 18.064], [0.008, 4.289, 18.062], [-7.75, 5.082, 20.356], [-3.043, 2.605, 20.338], [-9.321, 2.592, 20.364], [-4.66, 5.094, 20.392], [-6.219, 2.574, 20.349], [-1.589, 5.079, 20.374]]}, "structure_relaxed_in_r2scan": {"lattice_angstrom": [[0.0, 4.974, 0.0], [-9.318, 0.0, 0.0], [-1.501, 3.56, 38.435]], "species": ["Nb", "Nb", "Au", "Au", "Au", "Au", "Au", "Au", "Au", "Au", "Nb", "Nb", "N", "Al", "N", "Al", "Al", "N", "N", "Al", "N", "Al", "Al", "N", "N", "N", "Al", "N", "Al", "Al", "N", "N", "N", "Al", "Al", "Al", "Al", "N", "Al", "N", "Al", "N", "Al", "N", "Al", "N", "Al", "N", "Al", "N", "Al", "N", "Al", "N", "Al", "N", "Al", "N", "Al", "N", "Al", "N", "Al", "N", "Al", "N", "Al", "N", "Al", "N", "Al", "N", "Al", "N", "Al", "N", "Al", "N", "Al", "N", "Al", "N", "Al", "N", "Al", "N", "Al", "N", "Al", "N", "Al", "N", "Al", "N", "Al", "N", "Al", "Al", "Al", "N", "N", "N", "Al", "Al", "N", "Al", "N", "N", "N", "N", "Al", "Al", "N", "Al", "N", "Al", "Al", "N", "Al", "N", "Nb", "Nb", "Au", "Au", "Au", "Au", "Au", "Au", "Au", "Au", "Nb", "Nb", "Au", "Au", "Nb", "Nb", "Au", "Au", "Au", "Au", "Nb", "Nb", "Au", "Au"], "cartesian_positions_angstrom": [[-9.142, 4.597, -15.831], [-4.525, 2.158, -15.853], [-3.048, 4.662, -15.792], [-7.68, 2.167, -15.742], [-6.19, 4.614, -15.771], [-1.504, 2.239, -15.649], [-4.742, 0.458, -13.493], [-1.488, 0.333, -13.485], [-3.313, 2.867, -13.4], [-7.751, 0.415, -13.422], [-6.371, 2.911, -13.264], [-9.134, 2.839, -13.283], [-6.218, 3.096, -11.234], [-6.225, 0.058, -11.226], [-9.316, 3.103, -11.25], [-3.102, 4.983, -11.225], [0.004, 5.028, -11.246], [-3.104, 3.148, -11.098], [-4.669, 0.622, -10.31], [-4.639, 2.51, -10.336], [-1.54, 0.63, -10.312], [-1.568, 2.517, -10.34], [-7.771, 2.496, -10.328], [-7.773, 0.61, -10.271], [-7.767, 3.086, -8.53], [-4.673, 3.089, -8.522], [-4.661, 4.984, -8.52], [-1.539, 3.091, -8.523], [-1.55, 4.987, -8.521], [-7.768, 4.982, -8.496], [-3.106, 0.603, -7.628], [-6.212, 0.6, -7.615], [-9.32, 0.601, -7.613], [-3.106, 2.505, -7.638], [-0.0, 2.498, -7.623], [-6.214, 2.498, -7.625], [-6.211, 0.012, -5.826], [-6.214, 3.088, -5.828], [-3.106, 0.015, -5.833], [-3.106, 3.088, -5.834], [-0.001, 0.013, -5.825], [0.002, 3.088, -5.827], [-7.765, 2.501, -4.931], [-7.765, 0.602, -4.931], [-4.659, 2.501, -4.931], [-4.659, 0.602, -4.931], [-1.553, 2.501, -4.931], [-1.553, 0.602, -4.931], [-4.659, 0.014, -3.138], [-4.659, 3.089, -3.138], [-1.553, 0.014, -3.138], [-1.553, 3.089, -3.138], [-7.765, 0.014, -3.138], [-7.765, 3.089, -3.138], [-6.212, 2.501, -2.242], [-6.212, 0.602, -2.242], [-3.106, 2.501, -2.242], [-3.106, 0.602, -2.242], [0.0, 2.501, -2.242], [0.0, 0.602, -2.242], [-3.106, 0.014, -0.448], [-3.106, 3.089, -0.448], [0.0, 0.014, -0.448], [0.0, 3.089, -0.448], [-6.212, 0.014, -0.448], [-6.212, 3.089, -0.448], [-4.659, 2.501, 0.448], [-4.659, 0.602, 0.448], [-1.553, 2.501, 0.448], [-1.553, 0.602, 0.448], [-7.765, 2.501, 0.448], [-7.765, 0.602, 0.448], [-1.553, 0.014, 2.242], [-1.553, 3.089, 2.242], [-7.765, 0.014, 2.242], [-7.765, 3.089, 2.242], [-4.659, 0.014, 2.242], [-4.659, 3.089, 2.242], [-3.106, 2.501, 3.138], [-3.106, 0.602, 3.138], [0.0, 2.501, 3.138], [0.0, 0.602, 3.138], [-6.212, 2.501, 3.138], [-6.212, 0.602, 3.138], [0.0, 0.014, 4.931], [0.0, 3.089, 4.931], [-6.212, 0.014, 4.931], [-6.212, 3.089, 4.931], [-3.106, 0.014, 4.931], [-3.106, 3.089, 4.931], [-1.554, 2.504, 5.835], [-1.554, 0.603, 5.835], [-7.768, 2.501, 5.825], [-7.765, 0.604, 5.825], [-4.657, 2.501, 5.825], [-4.659, 0.604, 5.826], [-7.77, 4.992, 7.623], [-4.659, 4.992, 7.625], [-1.558, 4.999, 7.642], [-7.774, 3.094, 7.61], [-4.657, 3.094, 7.611], [-1.559, 3.097, 7.628], [-6.217, 2.504, 8.485], [-9.322, 2.508, 8.522], [-9.311, 0.612, 8.526], [-3.112, 2.508, 8.525], [-3.121, 0.612, 8.534], [-6.214, 0.61, 8.516], [-6.221, 3.117, 10.252], [-9.318, 3.125, 10.312], [-6.215, 5.002, 10.316], [-0.022, 5.015, 10.344], [-3.126, 3.126, 10.317], [-3.098, 5.017, 10.358], [-1.556, 0.676, 11.133], [-1.56, 2.515, 11.24], [-7.753, 2.551, 11.212], [-7.757, 0.632, 11.218], [-4.693, 2.55, 11.212], [-4.679, 0.633, 11.241], [-7.594, 0.412, 13.27], [-4.902, 0.455, 13.301], [-3.113, 2.888, 13.454], [-9.199, 2.885, 13.475], [-6.183, 2.954, 13.414], [-1.476, 0.258, 13.415], [-4.59, 3.638, 15.752], [-9.162, 1.039, 15.668], [-3.1, 1.091, 15.697], [-7.615, 3.601, 15.819], [-6.165, 1.133, 15.827], [-1.577, 3.618, 15.791], [-6.051, 4.286, 18.115], [-1.418, 1.758, 17.989], [-7.703, 1.748, 18.026], [-2.987, 4.256, 18.002], [-4.568, 1.767, 18.104], [0.02, 4.225, 18.075], [-7.699, 5.014, 20.339], [-2.981, 2.552, 20.338], [-9.281, 2.528, 20.392], [-4.624, 5.044, 20.467], [-6.203, 2.498, 20.356], [-1.564, 5.02, 20.39]]}}], "notes_on_the_results": {"notes": ["in cell 1 the thin contact has sheared, changed its structure or lost its order, as most atoms in its middle have left its crystal's sites, and the interface energy includes what that gained"]}, "run_times": ["structure search with the learned potential PET-MAD (144 atoms): 656 s on 16 vCPUs (AMD EPYC).", "r²SCAN relaxation in our DFT code (144 atoms): 478 s on 16 vCPUs (Intel Xeon).", "r²SCAN single point in our DFT code (144 atoms): 744 s on 16 vCPUs (Intel Xeon)."]}